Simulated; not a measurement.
{"formula": "CaGaTaO5", "space_group": "C2/c", "property": "infrared spectrum", "method": {"name": "r²SCAN, from the harmonic vibrations at Γ and the Born charges", "program": "dft", "known_error": "In our tests of r²SCAN on 200 measured infrared and Raman lines of 41 crystals, half of the frequencies were within 1.6% and nine in ten within 7%, soft ones worst, but no intensity was compared with a measurement."}, "notes": ["By symmetry, the optical modes are 9Ag + 12Bg, seen in Raman spectra alone; and 11Au + 13Bu, seen in infrared spectra alone.", "Only a few kinds of bond are examined in naming a mode's motion, so it may also stretch others.", "The lines are at their harmonic, transverse frequencies. Stability away from Γ wasn't calculated. Intensities are areas, averaged over directions and for a mole of the formula as it's written. A relative one has the largest as 100, and is null where symmetry forbids the line. Brackets give the direction of the field that is absorbed. Only the main shares of the kinetic energy are given.", "The values leave out spin–orbit coupling.", "The remaining notes are on the crystal's structure and ground state.", "In a wide-gap oxide of Ti, V, Nb, Ta, Mo or W, the gap in r²SCAN is typically 0 to 15% below the measured edge of absorption, by our tests."], "structure": {"cell": {"a": 6.757, "b": 9.067, "c": 7.418, "beta": 114.16}, "sites": [["Ca", "4e", 0, 0.3301, 0.25], ["Ga", "4e", 0, 0.6839, 0.25], ["Ta", "4a", 0, 0, 0], ["O", "4e", 0, 0.0715, 0.25], ["O", "8f", 0.1056, 0.2021, 0.6054], ["O", "8f", 0.1934, 0.4467, 0.9189]], "relaxed_in": "r²SCAN", "starting_structure": "a calculated one from the Alexandria database"}, "values": {"infrared_active_lines": 24, "strongest_line_cm-1": 545, "its_intensity_km_per_mol": 1593, "total_intensity_km_per_mol": 8822, "highest_polar_longitudinal_frequency_cm-1": 824, "lines": [{"frequency_cm-1": 46, "symmetry": "Bg", "relative_intensity": null, "raman_active": true, "kinetic_energy": "Ca 58%, O 37%"}, {"frequency_cm-1": 69, "symmetry": "Bu (⊥ b)", "relative_intensity": 11, "raman_active": false, "kinetic_energy": "Ca 75%, Ta 16%"}, {"frequency_cm-1": 79, "symmetry": "Bu (⊥ b)", "relative_intensity": 12, "raman_active": false, "kinetic_energy": "Ta 65%"}, {"frequency_cm-1": 103, "symmetry": "Au (∥ b)", "relative_intensity": 0, "raman_active": false, "kinetic_energy": "Ta 61%, O 31%"}, {"frequency_cm-1": 111, "symmetry": "Bu (⊥ b)", "relative_intensity": 18, "raman_active": false, "kinetic_energy": "O 41%, Ta 33%, Ga 19%"}, {"frequency_cm-1": 111, "symmetry": "Bg", "relative_intensity": null, "raman_active": true, "kinetic_energy": "O 41%, Ca 39%, Ga 20%"}, {"frequency_cm-1": 131, "symmetry": "Ag", "relative_intensity": null, "raman_active": true, "kinetic_energy": "O 52%, Ga 32%, Ca 16%"}, {"frequency_cm-1": 138, "symmetry": "Bg", "relative_intensity": null, "raman_active": true, "kinetic_energy": "O 57%, Ga 41%"}, {"frequency_cm-1": 161, "symmetry": "Bu (⊥ b)", "relative_intensity": 11, "raman_active": false, "kinetic_energy": "O 52%, Ga 32%"}, {"frequency_cm-1": 193, "symmetry": "Bg", "relative_intensity": null, "raman_active": true, "kinetic_energy": "Ga 48%, O 37%, Ca 16%"}, {"frequency_cm-1": 195, "symmetry": "Au (∥ b)", "relative_intensity": 0, "raman_active": false, "kinetic_energy": "Ta 49%, O 27%"}, {"frequency_cm-1": 198, "symmetry": "Bu (⊥ b)", "relative_intensity": 18, "raman_active": false, "kinetic_energy": "Ca 58%, O 38%"}, {"frequency_cm-1": 208, "symmetry": "Au (∥ b)", "relative_intensity": 12, "raman_active": false, "kinetic_energy": "O 55%, Ta 29%"}, {"frequency_cm-1": 217, "symmetry": "Ag", "relative_intensity": null, "raman_active": true, "kinetic_energy": "O 51%, Ga 33%, Ca 16%"}, {"frequency_cm-1": 219, "symmetry": "Bg", "relative_intensity": null, "raman_active": true, "kinetic_energy": "Ca 76%"}, {"frequency_cm-1": 235, "symmetry": "Bu (⊥ b)", "relative_intensity": 44, "raman_active": false, "kinetic_energy": "O 69%"}, {"frequency_cm-1": 240, "symmetry": "Au (∥ b)", "relative_intensity": 0, "raman_active": false, "kinetic_energy": "Ta 34%, O 33%, Ca 18%"}, {"frequency_cm-1": 244, "symmetry": "Ag", "relative_intensity": null, "raman_active": true, "kinetic_energy": "Ca 63%, O 35%"}, {"frequency_cm-1": 252, "symmetry": "Bu (⊥ b)", "relative_intensity": 26, "raman_active": false, "kinetic_energy": "O 49%, Ca 19%, Ta 18%"}, {"frequency_cm-1": 253, "symmetry": "Au (∥ b)", "relative_intensity": 30, "raman_active": false, "kinetic_energy": "Ca 46%, O 32%, Ta 19%"}, {"frequency_cm-1": 291, "symmetry": "Bu (⊥ b)", "relative_intensity": 13, "raman_active": false, "kinetic_energy": "O 79%, Ta 18%"}, {"frequency_cm-1": 309, "symmetry": "Bg", "relative_intensity": null, "raman_active": true, "kinetic_energy": "O 66%, Ga 32%"}, {"frequency_cm-1": 329, "symmetry": "Ag", "relative_intensity": null, "raman_active": true, "kinetic_energy": "O 98%"}, {"frequency_cm-1": 342, "symmetry": "Au (∥ b)", "relative_intensity": 41, "raman_active": false, "kinetic_energy": "O 83%, Ta 16%"}, {"frequency_cm-1": 358, "symmetry": "Bu (⊥ b)", "relative_intensity": 33, "raman_active": false, "kinetic_energy": "O 57%, Ga 27%"}, {"frequency_cm-1": 360, "symmetry": "Bg", "relative_intensity": null, "raman_active": true, "kinetic_energy": "O 87%"}, {"frequency_cm-1": 376, "symmetry": "Au (∥ b)", "relative_intensity": 8, "raman_active": false, "kinetic_energy": "O 77%, Ta 19%"}, {"frequency_cm-1": 403, "symmetry": "Au (∥ b)", "relative_intensity": 4, "raman_active": false, "kinetic_energy": "O 66%, Ga 21%"}, {"frequency_cm-1": 411, "symmetry": "Ag", "relative_intensity": null, "raman_active": true, "kinetic_energy": "O 78%, Ga 18%"}, {"frequency_cm-1": 425, "symmetry": "Bu (⊥ b)", "relative_intensity": 24, "raman_active": false, "kinetic_energy": "O 68%, Ga 24%"}, {"frequency_cm-1": 435, "symmetry": "Bg", "relative_intensity": null, "raman_active": true, "kinetic_energy": "O 86%"}, {"frequency_cm-1": 436, "symmetry": "Ag", "relative_intensity": null, "raman_active": true, "kinetic_energy": "O 93%"}, {"frequency_cm-1": 454, "symmetry": "Au (∥ b)", "relative_intensity": 2, "raman_active": false, "kinetic_energy": "O 87%"}, {"frequency_cm-1": 497, "symmetry": "Bg", "relative_intensity": null, "raman_active": true, "kinetic_energy": "O 89%"}, {"frequency_cm-1": 512, "symmetry": "Ag", "relative_intensity": null, "raman_active": true, "kinetic_energy": "O 100%"}, {"frequency_cm-1": 545, "symmetry": "Bu (⊥ b)", "relative_intensity": 100, "raman_active": false, "kinetic_energy": "O 98%"}, {"frequency_cm-1": 613, "symmetry": "Bu (⊥ b)", "relative_intensity": 51, "raman_active": false, "kinetic_energy": "O 92%", "motion": "stretches Ga–O"}, {"frequency_cm-1": 641, "symmetry": "Au (∥ b)", "relative_intensity": 64, "raman_active": false, "kinetic_energy": "O 90%", "motion": "stretches Ga–O"}, {"frequency_cm-1": 667, "symmetry": "Bg", "relative_intensity": null, "raman_active": true, "kinetic_energy": "O 94%", "motion": "stretches Ga–O"}, {"frequency_cm-1": 693, "symmetry": "Ag", "relative_intensity": null, "raman_active": true, "kinetic_energy": "O 93%", "motion": "stretches Ga–O"}, {"frequency_cm-1": 695, "symmetry": "Bg", "relative_intensity": null, "raman_active": true, "kinetic_energy": "O 97%", "motion": "stretches Ga–O"}, {"frequency_cm-1": 697, "symmetry": "Bu (⊥ b)", "relative_intensity": 30, "raman_active": false, "kinetic_energy": "O 93%", "motion": "stretches Ga–O"}, {"frequency_cm-1": 796, "symmetry": "Au (∥ b)", "relative_intensity": 0, "raman_active": false, "kinetic_energy": "O 98%", "motion": "stretches Ga–O"}, {"frequency_cm-1": 858, "symmetry": "Ag", "relative_intensity": null, "raman_active": true, "kinetic_energy": "O 100%", "motion": "stretches Ga–O"}, {"frequency_cm-1": 910, "symmetry": "Bg", "relative_intensity": null, "raman_active": true, "kinetic_energy": "O 98%"}]}, "ground_state": {"method": "r²SCAN", "program": "dft", "energy_above_hull_meV_per_atom": 6, "magnetic_order": "none"}, "notes_on_the_results": {"notes": ["The Born charges, as means over directions and each element's atoms, are 2.48 for Ca, 3.09 for Ga, 6.83 for Ta and −2.48 for O. A line's dipole needn't follow from the mean Born charges, since their principal values run from −5.70 to −1.15 for O."]}, "run_times": {"this_property": ["r²SCAN DFPT Γ-point phonons, permittivity and Born charges with their ground state (16 atoms, 45 k-points, further k-points of its own for the field's response): 37 s on 16 vCPUs (AMD EPYC)."]}}